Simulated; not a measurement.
{"formula": "RbNaMgCl4", "space_group": "P2_1/m", "property": "band gap", "method": {"name": "HSE06, without phonons or spin–orbit coupling, but for the values that name the coupling", "program": "dft"}, "notes": ["Coordinates of k are in the reciprocal axes of the conventional cell."], "values": {"band_gap_eV": 6.27, "gap_type": "indirect, but nearly direct", "valence_top_at": "zone-boundary point k = (0.5, 0, −0.5)", "conduction_bottom_at": "Γ", "least_direct_gap_eV": 6.29, "least_direct_gap_at": "Γ", "band_gap_with_spin_orbit_eV": 6.27}, "structure": {"cell": {"a": 6.78, "b": 6.941, "c": 8.651, "beta": 107.24}, "sites": [["Rb", "2e", 0.2562, 0.25, 0.4467], ["Na", "2e", 0.2865, 0.25, 0.9474], ["Mg", "2e", 0.7383, 0.25, 0.8323], ["Cl", "2e", 0.9197, 0.25, 0.6436], ["Cl", "2e", 0.9682, 0.25, 0.0877], ["Cl", "4f", 0.5004, 0.4981, 0.2154]], "relaxed_in": "r²SCAN+rVV10", "starting_structure": "a calculated one from the Alexandria database"}, "ground_state": {"method": "r²SCAN+rVV10", "program": "dft", "energy_above_hull_meV_per_atom": 82, "band_gap_eV": 5.56, "magnetic_order": "none"}, "notes_on_the_results": {"notes": ["Spin–orbit coupling doesn't change the gap in r²SCAN on this structure, and so is taken not to change HSE06's."], "on_the_method": {"known_error": "In our tests on 19 halides to which it gave over 6 eV, HSE06 was 2 eV narrower than the measured gap on average."}}, "run_times": {"this_property": ["HSE06 single point with band energies (14 atoms, 18 k-points, bands at 6 k-points): 15 s on 16 vCPUs (Intel Xeon).", "r²SCAN single point, 2 runs (14 atoms): 13 s (24 k-points) and 14 s (96 k-points) on 4 vCPUs (Intel Xeon).", "r²SCAN single point with band energies (14 atoms, 24 k-points, bands at 84 k-points): 11 s on 16 vCPUs (Intel Xeon).", "r²SCAN single point with band energies (14 atoms, 24 k-points, bands at 21 k-points): 31 s on 4 vCPUs (Intel Xeon).", "r²SCAN+SOC single point with band energies (14 atoms, 24 k-points, with a search for the band edges over many further k-points): 19 s on 16 vCPUs (Intel Xeon).", "Together these used 16 vCPU-minutes.", "Of these, the runs added for a study of the band edges with spin–orbit coupling (methods run: r²SCAN, r²SCAN+SOC) used 12 vCPU-minutes.", "A calculation may also rest on runs that weren't added for it."]}}